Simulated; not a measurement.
{"formula": "YTaO4", "space_group": "C2/c", "property": "point defect", "of": {"defect": "Y on Ta's site"}, "method": {"name": "r²SCAN supercell at one k-point, searched from several starting structures in PBEsol, corrected for its size, and set against HSE06's band edges", "program": "VASP 6.6.1, with our DFT code for the band edges and the permittivity, and pydefect 0.10.1 for the correction", "known_error": "This sort of defect wasn't checked systematically, but donors' levels deeper than 0.1 eV were 0.4 eV from measured ones on average, and anion vacancies' 0.6 eV, and localised holes were up to 0.8 eV too deep; formation energies were 0.5 eV off for Schottky and Frenkel pairs, nearly all in halides, and a like calculation of neutral oxygen vacancies was 0.8 eV off."}, "notes": ["Charges from 0 to −2 were calculated, in a supercell of 60 atoms whose images lie 9.8 Å apart. There, at one mean-value k-point, away from Γ, VASP relaxed eight defect structures with PBEsol, and then, with r²SCAN, the best at each charge that the defect held. A relaxation stops, often at its first step in the second functional, once it is predicted to gain under 4 meV more in the first or 8 meV in the second, and that gain is counted. One that runs out of steps may have up to 50 meV left. The size correction (after Kumagai and Oba) uses a static permittivity of 13 to 29 by axis.", "The remaining notes are on the crystal's structure and ground state.", "In a wide-gap oxide of Ti, V, Nb, Ta, Mo or W, the gap in r²SCAN is typically 0 to 15% below the measured edge of absorption, by our tests."], "caution": "Some of these results are doubtful; see the notes after them.", "structure": {"cell": {"a": 6.99, "b": 10.966, "c": 5.06, "beta": 130.65}, "sites": [["Y", "4e", 0, 0.1314, 0.25], ["Ta", "4e", 0, 0.6018, 0.25], ["O", "8f", 0.1575, 0.2903, 0.6607], ["O", "8f", 0.2426, 0.4686, 0.2118]], "relaxed_in": "r²SCAN", "starting_structure": "a calculated one from the Materials Project"}, "values": {"host_band_gap_eV": 5.71, "stable_charges": [0, -1, -2], "further_charges_may_be_stable": true, "transition_levels": [{"charges": "0/-1", "above_valence_band_eV": null, "below_conduction_band_eV": null}, {"charges": "-1/-2", "above_valence_band_eV": 1.6, "below_conduction_band_eV": 4.12, "kind": "hole localised at the defect"}], "formation_energy_with_fermi_level_at_valence_band_top_eV": {"0": 4.11, "-1": 4.35, "-2": 5.95}, "formation_energy_with_fermi_level_in_mid_gap_eV": 0.23, "growth_for_these_energies": {"favours_the_defect": "most", "chemical_potentials_from_elements_at_0_K_eV": {"Y": -8.11, "Ta": -8.85}, "in_equilibrium_with": ["O₂ gas at 1000 K and 1 bar", "solid Y₃TaO₇ from the Materials Project"]}, "opposite_growth": {"chemical_potentials_from_elements_at_0_K_eV": {"Y": -4.05, "Ta": -0.08}, "in_equilibrium_with": ["solid YTa₃O₉ from the Materials Project", "solid Ta₄O₅ (structure by analogy)"], "adds_to_formation_energy_eV": 4.7}, "unpaired_electrons": {"0": 0, "-1": 1, "-2": 0}, "capture_of_a_carrier": {"charge_before": -1, "captures": "electron", "zero_phonon_line_eV": 4.12, "relaxation_energy_eV": 1.09, "mean_phonon_energy_meV": 50, "huang_rhys_factor": 21.8, "classical_barrier_to_nonradiative_capture_eV": 2.11, "emission_peak_if_radiative_eV": 3.03, "emission_width_at_300_K_eV": 0.64}}, "ground_state": {"method": "r²SCAN", "program": "our DFT code", "energy_above_hull_meV_per_atom": 0, "magnetic_order": "none"}, "notes_on_the_results": {"notes": ["Aligned by the mean electrostatic potential, HSE06's valence-band top lies 0.72 eV below r²SCAN's, and its conduction-band bottom 0.36 eV above r²SCAN's, whose gap is 4.63 eV with the supercell's settings. These values leave out spin–orbit coupling, which hardly changes the ground state's gap. Unless it is said below, a deep level stays put while those edges move, so its depth changes by that edge's shift.", "The level (0/−1) isn't settled, since if the localised hole comes out too deep, it comes out too near the valence band. The crossing (0/−2) doesn't depend on that, and lies 0.92 eV above the valence-band top. At the level (−1/−2) the hole is localised on a single O (one with 1 Ta and 3 Y neighbours). Its energy is taken from the orbital that it empties, in the distorted cell with that orbital filled, since r²SCAN would spread it out, and moves with the valence-band top from r²SCAN to HSE06.", "At a charge of −2, it has 6 O at 2.09 to 2.52 Å, where Ta had 6 O at 1.86 to 2.34 Å. At a charge of 0, it has 6 O at 2.13 to 2.25 Å, where Ta had 6 O at 1.86 to 2.34 Å, and 2 O atoms have moved 1.0 Å off their sites. At a charge of −1 the defect has the localised hole. 70% of its orbital is on one O, with 7% on another O nearby. The first O's 3 bonds to Y, of 2.09 to 2.18 Å, lengthen by 0.10 Å, and its bond to Ta, of 2.82 Å, lengthens by 0.17 Å.", "At a charge of −1 the defect can capture an electron from the conduction-band bottom, which frees 4.12 eV. The atoms then move, by 2.7 amu^½ Å in mass-weighted distance, and give 1.09 eV to phonons, so the emission peaks at 3.03 eV. Of that relaxation, 0.35 eV is the correction for the cell's size, mostly for the ions' polarisation beyond it. The motion and its forces are only those within the cell. By the forces that set off that motion, the phonons' mean energy is 50 meV, and so the Huang–Rhys factor is 22. That makes the band 0.55 eV wide at half its height in the cold, and 0.64 eV at 300 K. The two states' parabolas cross 2.1 eV up, which is the classical barrier to capture without light. Any error in HSE06's gap passes into these energies. Stiff modes rule the phonons' mean energy, so the Huang–Rhys factor is a lower bound. The electron is taken from its band's edge, though by this method it first traps itself in this crystal, by 0.62 eV, which would lower the zero-phonon line by as much. In our tests in GaN, this method's emission peaks were 0.15 to 0.9 eV too low.", "No run was made at a positive charge, since the search stops where PBEsol shows no level of the defect's own for more holes, so such a state isn't ruled out.", "By this method a hole also traps itself in the perfect crystal, by 0.46 eV, so no more than the rest of its depth binds it to the defect.", "These numbers aren't settled, and are only for information. Counted from the valence-band top, the runs put the level (0/−1) at 0.24 eV.", "O₂ is taken as no richer than at 1000 K and 1 bar, and all else is at 0 K. With the Fermi level less than 2.74 eV below the conduction-band bottom its energy is below zero, so it would form until it had pushed the Fermi level back.", "This Y has no valence electron left to give once the defect's charge is −2, so at 0 the further holes are on the host's atoms, some of which may have formed a new bond. Only the nearest neighbours are listed, so longer bonds may be left out. Where Y has a partly filled d shell, its levels are less sure, since r²SCAN misplaces such a shell. In such a compound of Ta, HSE06's gap may be too wide as well as too narrow, and the levels' depths err with it. The edges' error also passes into the formation energies of charged states, and of those with a shallow or localised carrier.", "Another form of this crystal is 4 meV per atom lower, so this one may be unstable to a distortion that this supercell can't hold."]}, "run_times": {"this_property": ["Our DFT code, r²SCAN single point (12 atoms, 75 k-points): 8 s on 4 vCPUs (AMD EPYC).", "Our DFT code, HSE06 single point with band energies (12 atoms, 45 k-points, bands at 4 k-points): 39 s on 16 vCPUs (AMD EPYC).", "Our DFT code, r²SCAN single point with band energies (12 atoms, 147 k-points, bands at 4 k-points): 11 s on 4 vCPUs (AMD EPYC).", "Our DFT code, r²SCAN DFPT Γ-point phonons, permittivity and Born charges with their ground state (12 atoms, 75 k-points, further k-points of its own for the field's response): 18 s on 16 vCPUs (AMD EPYC).", "pydefect, finite-size charge corrections, 13 runs: 2 to 4 s each on 4 vCPUs (AMD EPYC), summing to 33 s.", "Its runs, timed or not, include those on the perfect crystal, and any on an element, but not those behind its hull of competing phases."]}}